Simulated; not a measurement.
{"material": "amorphous Zn₃₈Ga₃₅In₂₇ oxide", "nominal_atomic_percent": {"Ga": 15.15, "In": 11.69, "O": 56.71, "Zn": 16.45}, "how_its_cells_were_made": "The learned potential PET-MAD-S 1.6 cooled 6 melts of about 97 atoms (starting temperature 3100 to 3700 K) at 67 to 80 K/ps, with its pressure corrected to DFT's, to 45% of their starting temperature, and then to 300 K in a few ps. VASP, in r²SCAN+rVV10 without spin, then relaxed each glass's atoms and volume at 0 K. Springs kept the hot anions from pairing. So fast a quench leaves more disorder than a real glass has, and the composition may really crystallise or unmix.", "cell": "Number 3 of 6. One cell's values scatter about the glass's.", "atoms_in_the_cell": {"Ga": 15, "In": 11, "O": 55, "Zn": 16}, "structure": {"method": "A learned potential's quench, last relaxed in r²SCAN+rVV10 by our DFT code.", "cubic_cell_side_angstrom": 10.644, "positions_angstrom": {"Ga": [[4.87, 0.73, 8.23], [3.92, 9.87, 5.56], [9.42, 8.27, 6.58], [9.25, 0.54, 5.32], [7.77, 4.33, 3.45], [1.81, 0.29, 9.45], [1.15, 7.68, 9.24], [1.64, 5.16, 6.79], [1.27, 9.68, 6.67], [2.27, 1.9, 6.72], [3.68, 2.49, 3.78], [6.83, 1.01, 3.32], [6.79, 9.44, 0.67], [9.23, 2.81, 0.13], [3.57, 2.84, 10.07]], "In": [[8.18, 0.32, 8.58], [1.03, 8.34, 1.52], [7.94, 5.02, 6.3], [2.22, 5.46, 3.39], [1.18, 0.18, 3.61], [6.96, 7.67, 8.4], [4.21, 8.09, 2.76], [8.86, 8.58, 3.24], [3.71, 5.81, 0.19], [9.5, 5.82, 9.18], [6.75, 4.07, 9.12]], "O": [[10.63, 7.07, 10.58], [7.84, 10.39, 4.36], [10.09, 1.98, 1.54], [7.43, 6.1, 9.78], [2.41, 4.21, 0.15], [8.35, 5.26, 2.04], [1.81, 1.95, 10.18], [6.13, 4.57, 7.16], [7.93, 9.28, 7.22], [10.31, 9.86, 2.37], [0.92, 5.83, 8.38], [2.55, 6.83, 1.73], [1.21, 0.61, 7.69], [3.55, 10.38, 9.03], [9.62, 1.64, 9.41], [2.41, 0.36, 5.43], [6.45, 5.13, 4.48], [8.72, 4.1, 8.06], [5.26, 6.4, 1.48], [3.96, 6.49, 4.12], [7.18, 0.45, 1.58], [8.73, 1.37, 6.81], [5.11, 9.12, 4.39], [3.71, 2.27, 8.07], [2.48, 9.44, 2.73], [10.4, 9.65, 5.51], [7.46, 3.23, 0.23], [0.29, 8.46, 7.75], [6.4, 1.41, 8.97], [1.16, 5.79, 5.18], [5.02, 1.26, 3.47], [3.09, 7.37, 9.46], [8.75, 7.49, 5.0], [9.17, 4.47, 4.74], [3.44, 5.51, 6.96], [2.39, 1.63, 2.69], [5.99, 8.89, 9.69], [5.57, 7.56, 6.88], [4.77, 4.29, 9.72], [0.66, 4.24, 2.62], [10.57, 1.54, 4.56], [10.46, 7.11, 2.77], [3.73, 4.04, 2.83], [8.43, 9.83, 10.31], [8.68, 6.72, 7.44], [7.87, 2.51, 3.48], [4.44, 1.68, 0.51], [3.27, 2.97, 5.52], [10.22, 4.33, 10.49], [2.81, 8.67, 6.47], [1.13, 3.36, 7.34], [5.22, 0.04, 6.59], [1.34, 9.36, 10.28], [7.42, 8.18, 1.86], [4.83, 9.44, 1.28]], "Zn": [[5.16, 5.26, 3.04], [1.43, 2.81, 1.4], [5.06, 6.15, 5.67], [6.54, 9.37, 5.75], [3.89, 0.42, 1.91], [10.25, 5.56, 1.49], [3.71, 7.38, 7.58], [9.38, 0.22, 0.97], [10.1, 6.15, 4.42], [10.01, 2.91, 3.37], [4.09, 8.95, 10.17], [4.4, 3.79, 7.0], [1.15, 3.93, 9.35], [6.3, 1.73, 0.37], [9.94, 2.58, 7.68], [7.17, 6.41, 1.05]]}}, "density": {"method": "The volume that VASP's r²SCAN+rVV10 gave after the learned potential's quench.", "known_error": "It was 4% from the measured density (root mean square) in 45 oxide glasses and dense films.", "g_per_cm3": 5.83}, "thermal_conductivity": {"method": "Calculated by the harmonic theory of Allen and Feldman, in r²SCAN+rVV10 without spin, by our plane-wave PAW DFT code. That relaxed the cell's atoms again at its volume, to 0.003 eV/Å, and found its force constants by perturbation theory, at 500 eV and Γ. They were interpolated to 4×4×4 wavevectors, with the long-ranged forces of the Born charges. A mode's diffusivity sums its couplings to the others by the heat flux, and we gave that sum's delta function a Gaussian's standard deviation of 1 meV, which is four spacings of the lower half of the modes. The modes have Bose–Einstein statistics, and the structure is frozen at every temperature. Anharmonicity, the long free paths of sound waves, any electrons' heat and a film's interfaces are left out.", "known_error": "It usually reads low, and it failed its check on films. For about 55 bulk oxide glasses at room temperature, it gave a median 0.8 of the measured value, and 0.65 to 1.1 for eight in ten. About a quarter of those were measured as diffusivities, which we multiplied by our own heat capacities. For 19 oxide and nitride films the median was 0.8 too, but that range was 0.5 to 1.6, and it predicted the changes between one laboratory's films no better than assuming none. In–Zn and In–Ga–Zn oxides read 0.45 to 0.75, and no oxide of Hf or Zr could be checked. Other temperatures are nearly unchecked, and the cold values can be much lower still, as Si₃N₄'s was at 100 K.", "at_300_k_w_per_m_k": 0.784, "along_x_y_and_z_at_300_k_w_per_m_k": [0.8, 0.796, 0.755], "by_temperature_w_per_m_k": {"100 K": 0.448, "150 K": 0.585, "200 K": 0.677, "250 K": 0.74, "300 K": 0.784, "400 K": 0.836, "500 K": 0.864, "600 K": 0.881}}, "dielectric_response": {"method": "Perturbation theory in r²SCAN+rVV10 by our DFT code, on a shifted 2×2×2 mesh, with the ions' part from the harmonic modes at Γ. One soft mode can dominate that part in a cell.", "known_error": "These weren't themselves checked against measurements. In 356 oxide cells both constants were a median 2% above those of a method in VASP, whose static constant erred by about 25% against measured oxides. That one was 1.6 to 1.8 times too high for five of nine films with much La or Zr, and only 0.4 to 0.6 of the four highest measured constants, those of Nb₂O₅, SrTa₂O₆, LaLuO₃ and a bismuth borate.", "electronic_dielectric_constant": 4.01, "static_dielectric_constant": 11.8, "mean_born_charges_e": {"Ga": 2.89, "In": 3.19, "O": -2.05, "Zn": 2.14}}, "run_times": ["r²SCAN+rVV10 relaxation, perturbation theory with a field and Allen–Feldman sums in our DFT code (97 atoms): 527 s on 16 vCPUs (AMD EPYC)."]}